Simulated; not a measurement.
{"formula": "Ge", "crystal": "Ge", "space_group": "Fd-3m", "property": "how much a point defect lowers the lattice thermal conductivity", "of": {"defect": "N between the atoms", "charge": -1, "unpaired_electrons": 0, "masses_amu": {"N": 14.0}, "1e20_per_cm3_as_percent_of_the_atoms": 0.23}, "method": {"programs": "VASP 6.6.1, with our own scripts for the relaxations and force constants", "steps": ["The defect's spin and starting structure were taken from a separate search of ours in VASP, among several structures. By that search's energies in r²SCAN, set against HSE06's band edges, this is its stable charge for Fermi levels from 0.27 to 0.76 eV above the valence-band top, in a gap of 0.76 eV.", "The aim was to relax it in r²SCAN in supercells of 64 and 216 sites, and in HSE06 and PBEsol in 64, in a uniform background charge, and to take its force constants from moving the nearby atoms by ±0.02 Å, for its scattering of phonons. The runs have a cutoff of 420 eV and one k-point, away from Γ, but for r²SCAN's relaxation in the small supercell, which has 4 symmetric ones."], "sites_in_the_supercells": {"small": 64, "large": 216}}, "no_result": "Its force constants in r²SCAN, in the small supercell, leave one distortion unstable, but relaxing along that gained under 1 meV. So either its well is too flat for these force constants to resolve, or the single k-point has softened it, and no harmonic scattering rates can be given.", "structure": {"host": {"cell_in_Å": {"r²SCAN": {"a": 5.68}, "HSE06": {"a": 5.675}, "PBEsol": {"a": 5.701}}, "sites_in_r²SCAN": [["Ge", "8a", 0.125, 0.125, 0.125]], "origin_choice": 2, "starting_structure": "a measured one from the Crystallography Open Database"}}, "notes": ["VASP prints its BRMIX warning once in a charged cell's first, rough run, since that starts from neutral atoms' density. That one is harmless."], "run_times": ["r²SCAN relaxation in VASP, 3 runs (65 atoms): 394 to 959 s each on 32 vCPUs (AMD EPYC).", "r²SCAN relaxation in VASP, 2 runs (65 atoms): 52 to 78 s each on 16 vCPUs (AMD EPYC, Intel Xeon).", "r²SCAN force constants in VASP, 2 runs (65 atoms): 1,713 to 1,846 s each on 16 vCPUs (AMD EPYC, Intel Xeon).", "the change in the force constants, and the supercell's stability, 2 runs: 2 to 3 s each on 4 vCPUs (AMD EPYC)."]}